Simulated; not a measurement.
{"formula": "Ba8SbP4", "space_group": "F-43m", "property": "relaxed structure and formation energy", "method": {"name": "r²SCAN+rVV10", "program": "dft"}, "notes": ["A learned potential took the relaxation's first steps, and DFT finished it. No distortion of lower symmetry was looked for, except any that an order of spins or orbitals brings, so the crystal may be unstable against one.", "The values with spin–orbit coupling rest on a further run, with no atom moved and the spins started along c. All the others leave it out.", "A label such as Ba1 counts that element's sites, in the structure's order.", "The formation energy is relative to bcc Ba, rhombohedral Sb and black P (measured enthalpies usually start from red P or else from white P, which lies higher).", "Our list of phases has no other structure of this formula, so none was compared.", "Its gap is called direct or indirect in the zone of the magnetic cell, which is twice as large as the crystal's primitive cell and folds its bands.", "r²SCAN+rVV10 can choose the wrong magnetic order, or give one to a crystal that really has none."], "structure": {"cell": {"a": 13.528}, "sites": [["Ba", "16e", 0.1414, 0.1414, 0.1414], ["Ba", "16e", 0.6117, 0.6117, 0.6117], ["Sb", "4a", 0, 0, 0], ["P", "16e", 0.3784, 0.3784, 0.3784]], "relaxed_in": "r²SCAN+rVV10", "before_relaxation": {"source": "a calculated one from the Alexandria database", "space_group": "F-43m", "cell": {"a": 13.651}, "sites": [["Ba", "16e", 0.1413, 0.1413, 0.1413], ["Ba", "16e", 0.6109, 0.6109, 0.6109], ["Sb", "4a", 0, 0, 0], ["P", "16e", 0.3784, 0.3784, 0.3784]]}}, "values": {"formation_energy_eV_per_atom": -1.111, "energy_above_hull_meV_per_atom": 133, "cohesive_energy_eV_per_atom": 3.79, "band_gap_eV": 0.6, "gap_is_direct": false, "least_direct_gap_eV": 0.72, "density_g_per_cm3": 3.61, "volume_Å3_per_atom": 47.61, "magnetic_order": "antiferromagnetic", "kind_of_order_is_decided_in_this_method": true, "net_moment_μB_per_formula_unit": 0.0, "formation_energy_with_spin_orbit_eV_per_atom": -1.112, "band_gap_with_spin_orbit_eV": 0.59, "dimensions_of_bonding": 3, "is_polar": false, "nearest_neighbours_Å": {"Ba–P": 3.16, "Ba–Sb": 3.31}, "neighbours": {"Ba1": "3 P at 3.23 Å and 1 Sb at 3.31 Å [BaP₃Sb tetrahedron, angles 99 to 119°]", "Ba2": "3 P at 3.16 Å [BaP₃, with angles of 95°]", "Sb": "4 Ba at 3.31 Å [tetrahedron]", "P": "6 Ba (3 at 3.16 and 3 at 3.23 Å) [PBa₆ octahedron, angles 80 to 97°]"}, "lowest_mixture_of_other_formulas": [{"formula": "Ba5SbP2", "space_group": "I4/mcm", "share_of_atoms": 0.615, "formation_energy_eV_per_atom": -1.235, "structure_is_by_analogy": true}, {"formula": "Ba3P2", "space_group": "I-42d", "share_of_atoms": 0.385, "formation_energy_eV_per_atom": -1.259, "structure_is_from": "the Materials Project"}], "energy_above_that_mixture_meV_per_atom": 133}, "notes_on_the_results": {"notes": ["The hull is built from a list of measured and predicted phases of these elements, in the same method. Most of those were relaxed by a learned potential and then loosely by DFT, which in a few left the potential's cell as it was. Unlike the crystal, the competing phases and elements weren't searched for opposed orders of spins that no one atom holds, which could lower some of them.", "Through its 3 P, each Ba shares edges with 3 Ba, and corners with 9 Ba (Ba–P–Ba 97 to 177°). That count leaves out Sb.", "Each spin is spread over several atoms or lies between them. The spin density's absolute value adds up to 0.98 μB per formula unit, and the moments within atomic spheres, without their signs, to 0.13. The state that counts as parallel spins has a net moment of 1.00 μB per formula unit.", "In a separate calculation of its elastic constants at 0 K, a strain lowered the structure's energy, so it came out mechanically unstable. These values are for it undistorted. That separate calculation had parallel spins, on the nearly identical structure to which they relax."], "on_the_method": {"known_error": "On compounds with a large volume per atom in our tests, it missed measured formation enthalpies by 0.06 eV per atom and volumes by 1.7% on average. Its competing phases and elements may have used any of our builds. Put on one zero, their energies agreed within 0.13 meV per atom in nine of ten, but about one magnetic run in fifty ended in another state."}}, "run_times": {"relaxation_and_ground_state": ["The learned potential PET-MAD, first guess at the structure, which DFT may not use (13 atoms): 12 s on 4 vCPUs (AMD EPYC).", "r²SCAN+rVV10 single point, 5 runs (13 atoms): from 13 s (3×3×3 k-mesh, light settings) to 48 s (16 k-points, spin-polarised) on 4 vCPUs (Intel Xeon), summing to 2.3 min.", "r²SCAN+rVV10 single point, 2 runs (26 atoms, 32 k-points, spin-polarised, light settings): 12 to 18 s each on 16 vCPUs.", "r²SCAN+rVV10 relaxation, 4 runs (13 atoms): from 9 s (4×4×4 k-mesh, 2 steps) to 21 s (3×3×3 k-mesh, spin-polarised, 5 steps) on 16 vCPUs (Intel Xeon), summing to 66 s.", "r²SCAN+rVV10 relaxation (13 atoms, 3×3×3 k-mesh, 6 steps): 45 s on 4 vCPUs (Intel Xeon).", "r²SCAN+rVV10 single point, 12 runs (spin-polarised): from 35 s (13 atoms, 2×2×2 k-mesh, light settings) to 6.5 min (26 atoms, 108 k-points) on 4 vCPUs (Intel Xeon), summing to 28 min.", "r²SCAN+rVV10 relaxation (26 atoms, 32 k-points, spin-polarised, 2 steps): 34 s on 16 vCPUs (Intel Xeon).", "r²SCAN+rVV10 single point with band energies, 2 runs (26 atoms, 32 k-points, bands at 26 k-points, spin-polarised): 99 s to 3.1 min each on 16 vCPUs (Intel Xeon).", "r²SCAN+rVV10 single point with band energies, 2 runs (26 atoms, spin-polarised): 2.1 min (16 k-points, bands at 8 k-points) and 4.1 min (32 k-points, bands at 7 k-points) on 4 vCPUs (Intel Xeon).", "r²SCAN+rVV10+SOC single point with band energies (26 atoms, 16 k-points, bands at 8 k-points): 26 min on 16 vCPUs (Intel Xeon).", "Together these used 11 vCPU-hours."]}}